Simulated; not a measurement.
{"formula": "C12H12Br2CdN2", "space_group": "C2/c", "property": "effective masses", "method": {"name": "r²SCAN+rVV10 without spin–orbit coupling or phonons, as the bare bands' conductivity masses, averaged over each edge's carriers at 300 K", "program": "The DFT code and BoltzTraP2 26.3.1"}, "notes": ["A carrier's mass is the harmonic mean over directions.", "The distance to the next band is the least at one k-point, among the states within 0.1 eV of the edge.", "Values are capped at 50 mₑ. A heavier mass is only rough, and the interpolation's noise can make it far too light.", "Coordinates of k are in the reciprocal axes of the conventional cell.", "The remaining notes are on the crystal's structure and ground state.", "The gap in r²SCAN+rVV10 is typically 20 to 30% too narrow, by our tests."], "caution": "Some of these results are doubtful; see the notes after them.", "structure": {"cell": {"a": 19.199, "b": 9.57, "c": 7.3, "beta": 103.14}, "sites": [["N", "8f", 0.0632, 0.2157, 0.38], ["H", "8f", 0.0484, 0.1334, 0.837], ["H", "8f", 0.146, 0.3256, 0.5443], ["H", "8f", 0.1647, 0.1219, 0.0545], ["H", "8f", 0.2404, 0.0733, 0.8323], ["H", "8f", 0.2425, 0.2755, 0.2885], ["H", "8f", 0.2196, 0.4428, 0.3594], ["Cd", "4e", 0, 0.4162, 0.25], ["C", "8f", 0.0349, 0.0916, 0.3183], ["C", "8f", 0.0709, 0.032, 0.882], ["C", "8f", 0.1271, 0.2214, 0.4991], ["C", "8f", 0.1371, 0.0253, 0.0051], ["C", "8f", 0.1678, 0.1038, 0.5645], ["C", "8f", 0.24, 0.1159, 0.6932], ["Br", "8f", 0.0876, 0.4041, 0.9765]], "relaxed_in": "r²SCAN+rVV10", "starting_structure": "a measured one from the Crystallography Open Database"}, "values": {"electron_mass_mₑ": 4.9, "electron_masses_by_direction_mₑ": {"along c": 1.7, "normal to the bc plane": "over 50", "along b": "over 50"}, "electron_density_of_states_mass_mₑ": 6.1, "effective_density_of_conduction_states_at_300_K_per_cm3": 3.8e+20, "conduction_bottom_at": "zone-boundary point k = (1, 0, 0)", "distance_to_the_next_conduction_band_eV": 0.39, "hole_mass_mₑ": 5.4, "hole_masses_by_direction_mₑ": {"at 7° from c": 3.4, "at 7° from the normal to the bc plane": 5.4, "along b": 14}, "hole_density_of_states_mass_mₑ": 6.1, "effective_density_of_valence_states_at_300_K_per_cm3": 3.8e+20, "valence_top_at": "zone-boundary point k = (1, 0, 0)", "distance_to_the_next_valence_band_eV": 0.0}, "ground_state": {"method": "r²SCAN+rVV10", "program": "dft", "energy_above_hull_meV_per_atom": 150, "magnetic_order": "none"}, "notes_on_the_results": {"notes": ["Electrons, whose edge lies at the zone-boundary point k = (1, 0, 0): 1.69 mₑ along c, 77 normal to the bc plane and 100 along b, with a harmonic mean of 4.88. Their density-of-states mass, with all bands and valleys, is 6.14 mₑ. At the edge's own wavevector, the next band lies 0.53 eV higher. Among the states within 0.1 eV of the edge, that vertical distance falls to about 0.39 eV.", "A check of the slopes at some points suggests that the interpolation makes the holes about 10% too heavy."], "on_the_method": {"known_error": "We have no test on bands as narrow as its electrons' and holes', whose masses depend strongly on the functional, and whose real carriers often hop as small polarons."}}, "run_times": {"this_property": ["r²SCAN+rVV10 single point with band energies, 5 runs (58 atoms, 16 k-points): from 15 s (bands at 30 k-points) to 83 s (bands at 320 k-points) on 16 vCPUs (AMD EPYC), summing to 4.5 min.", "BoltzTraP2, band interpolation and Boltzmann transport (58 atoms, 10 bands, 474 irreducible k-points): 7 s on 4 vCPUs (AMD EPYC).", "Together these used 72 vCPU-minutes."]}}